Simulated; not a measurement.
{"formula": "Zr3N2", "space_group": "R-3c", "property": "plasma frequency and Fermi velocity", "method": {"name": "r²SCAN", "program": "The DFT code and BoltzTraP2 26.3.1", "known_error": "In our tests on 28 metals, its plasma frequencies missed the measured ones by 13% in the median and were mostly too high, most of all in the magnets Fe and FeSn, at 1.7 and 2.6 times the measured."}, "notes": ["BoltzTraP2 interpolated the bands from 417 irreducible k-points. The sums over the Fermi surface are at 300 K, without spin–orbit coupling. The plasma frequency is Drude's, unscreened. All electrons are taken to have one mean free path λ, which isn't calculated. Correlations that make electrons heavier are left out."], "values": {"plasma_frequency_eV": 3.06, "rms_fermi_velocity_1e5_m_per_s": 3.76, "resistivity_times_mean_free_path_1e-16_ohm_m2": 21.1, "lowest_plasma_frequency_eV": 2.68, "highest_plasma_frequency_eV": 3.71, "resistivity_times_mean_free_path_along_best_axis_1e-16_ohm_m2": 15.1, "resistivity_times_mean_free_path_along_worst_axis_1e-16_ohm_m2": 26.4}, "structure": {"cell": {"a": 5.646, "c": 15.712}, "sites": [["Zr", "18e", 0.3252, 0, 0.25], ["N", "12c", 0, 0, 0.1615]], "relaxed_in": "r²SCAN", "starting_structure": "a calculated one from the Materials Project"}, "ground_state": {"method": "r²SCAN", "program": "dft", "energy_above_hull_meV_per_atom": 31, "magnetic_order": "none"}, "notes_on_the_results": {"notes": ["The plasma frequency is 2.68 eV in the ab plane and 3.71 along c, with a root mean square of 3.06. On their own k-mesh, these sums have 0.37 states per eV and atom at the Fermi level.", "The resistivity times λ is 26.4 × 10⁻¹⁶ Ω m² in the ab plane and 15.1 along c, with a harmonic mean of 21.1.", "The remaining notes are on the crystal's structure and ground state.", "Another structure of this formula, one built by analogy with a form of Hf₃N₂, in space group R-3m, lies 16 meV per atom below the crystal."]}, "run_times": {"this_property": ["r²SCAN single point with band energies (10 atoms, 7×7×7 k-mesh, bands at 65 k-points): 16 s on 4 vCPUs (AMD EPYC).", "r²SCAN single point with band energies, 4 runs (10 atoms, 7×7×7 k-mesh): from 9 s (bands at 189 k-points) to 12 s (bands at 320 k-points) on 16 vCPUs (AMD EPYC), summing to 43 s.", "BoltzTraP2, band interpolation and Boltzmann transport, 3 runs (10 atoms, 7 bands): from 3 s (65 irreducible k-points) to 5 s (417 irreducible k-points) on 4 vCPUs (AMD EPYC), summing to 13 s.", "Together these used 13 vCPU-minutes."]}}